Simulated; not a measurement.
{"property": "capture of carriers at a defect's level", "host": "wurtzite GaN", "formula": "GaN", "space_group": "P6_3mc", "defect": "Li on a site of Ga next to Zn on a site of Ga", "symbol": "Li_Ga–Zn_Ga", "level": "(-2/-3)", "series": ["Capture at the levels of Li_Ga–Zn_Ga in wurtzite GaN", "Capture at the (-2/-3) level of Li_Ga in wurtzite GaN, alone and with a neighbouring defect", "Capture at the (-2/-3) level of Zn_Ga in wurtzite GaN, alone and with a neighbouring defect"], "method": "Every value is calculated by DFT, and not measured, in our plane-wave PAW DFT code. Each is under its method's name: the screened hybrid HSE06; DD-r²SCAN, which is r²SCAN with a share of 1/ε∞ = 0.184 of unscreened exact exchange; the middle-range hybrid HISS; or plain r²SCAN, whose gap is too narrow. The cell has 156 sites, on r²SCAN's lattice, with one mean-value k-point and smooth cutoffs centred on 480 eV (HSE06 and HISS) and 510 eV (DD-r²SCAN and r²SCAN). Each charge's start came from a search of many sites, shapes and spins in r²SCAN and HSE06, on an earlier build. HSE06 relaxed those starts. To find two states that a downhill path joins, one charge's structure is then given the other charge and relaxed. Each method relaxed both states at those spins, and followed each along the line through the minima, with closed shells kept unpolarised. Lower electronic states were searched for at both minima's structures, and not at the other points. The points take a looser SCF tolerance than the default, which moved a test's energy by under 0.2 meV. Where the carrier leaves its orbital on the defect, the difference of the two curves is extended as a straight line. Levels have Kumagai and Oba's correction (Phys. Rev. B 89, 195205), and count from that method's own band edges. The ions beyond the cell are added, as a second vibration that a point charge displaces, to the relaxation energies, Huang–Rhys factors, light, barriers and cross-sections. Cross-sections follow Alkauskas, Yan and Van de Walle (Phys. Rev. B 90, 075202), on each method's anharmonic curves. All take HSE06's electron–phonon coupling with the bands within 26 meV of the edge, uncorrected for the cell's charge, and a point charge's Sommerfeld factor at HSE06's harmonic mean mass. That analysis is by our own code. There is no spin–orbit coupling, dispersion term, vibrational entropy or narrowing of the gap by vibrations.", "lab_check": {"result": "This kind missed most of the marks that were set before it was compared with measurements. Only its levels passed. The figures are HSE06's, mostly for Si, Ge and GaN, and no gate oxide or silicon nitride was checked.", "levels": "Passed in HSE06 and DD-r²SCAN, and missed in the other two. 55 of 57 were found, and missed by 0.13 eV on average (10% of the gap), and by up to 0.67. DD-r²SCAN's missed by 0.13, HISS's by 0.18 and r²SCAN's by 0.28. Differences within a host missed by 0.14 eV, which is 90% of their mean size, though those over 0.2 eV had the right sign in 93% of pairs. The only three in oxides (Ga₂O₃ and ZnO) were all about 0.4 eV too shallow (34 to 71% of their depth). HSE06's gaps of GaN and AlN are 8% too narrow, and the other hybrids' 5 to 16% too wide. Oxides' gaps may be further off.", "relaxation_energies": "Missed. 20 were too large by 0.17 eV on average (53% of the measured mean), as an offset and not a factor, and the other hybrids' were larger still. In GaN about 0.07 eV of that comes from how the measured ones are defined. Changes within a host were good to 28%, and those over 0.1 eV had the right sign in 96% of pairs. Ten phonon energies were 37% too low, largely as they leave out the ions beyond the cell.", "light": "Missed. All 16 energies were too low, by 0.45 eV on average (17%; DD-r²SCAN's missed by 12% and HISS's by 11%) and by up to 1.3 in ZnO, though changes over 0.2 eV within a host all had the right sign. Ten widths in GaN were within 11% on average, but their order was unreliable.", "cross_sections": "Missed badly. 30 of 44 got a value. The 16 that release under three times their relaxation energy were off by a median factor of 10, and by up to 10⁵. The other 14 were off by a median factor of about 6,000, and by up to 10¹⁰ or more, nearly all too low, as were all 7 at attractive centres.", "barriers": "Missed. The cross-sections' own had a value for only 11, which missed by 0.02 eV on average, or as much as their size. Of the 16 classical barriers on the curves, 8 were under 0.1 eV, and the rest were 0.12 to 2.3 eV. So a high barrier or a small cross-section here doesn't show that the real capture is slow."}, "known_error": "A random sample, of 69 levels of 25 defects, was repeated in HSE06 in a cell about twice as large, at one k-point. In gaps over 2 eV the levels moved by 0.3% of the gap on average, the relaxation energies by 1.5% of their mean and the barriers by 5% of theirs. In narrower gaps those were 1.3%, 7% and 27%, the last mostly in a few cases. Cross-sections typically moved under twofold, but at worst by over 10⁵ (in Ge). By the later, fuller set of those repeats, about one in nine distances between the minima, and one in seven Huang–Rhys factors, moved by 10% or more. Searching 26 crossings in all coordinates changed their barriers by about 20% of their mean, and lowered 5 by over 0.1 eV. In a small cell, VASP's HSE06 repeated 172 sums of the two relaxation energies to 0.3% of their mean in the wider gaps, and to 0.5% in the narrower. In one more it ended in another electronic state, and was 55% higher. A barrier that rests on an extended curve is rough. Searching 61 defects again, with three times the random moves, found a lower state at 7 of their 183 stable charges (4%).", "definitions": "Q is the mass-weighted distance along the straight line from the higher charge's minimum (x = 0) to the lower's (x = 1). A charge's relaxation energy is its energy at the other's structure above its own minimum. Its phonon energy is from the cell's curvature along Q about that minimum, and its Huang–Rhys factor counts the phonons in its relaxation. A barrier on the curves is the least classical energy at which the two states meet, with the carrier at its band's edge. Tunnelling or a crossing off the line can make a real activation energy far lower, and a repulsive centre's field adds to it. Marcus's is (released − λ)²/4λ, for the mean relaxation energy λ, where the two are within twofold. A capture is inverted if it releases more than the final charge's relaxation energy. Light's energies are vertical ones, between the level and that band's edge. They're given where they lie in the gap and both charges keep the carrier on the defect, and don't show that it glows. A width is at half height, for a Gaussian. It takes one vibration along the line for all those in the cell, and so is narrower than they would give wherever soft and stiff ones both take part. A cross-section is for direct capture by many phonons alone, into one final structure, and is the coefficient over √(3kT/m), with the density-of-states mass. It leaves out capture through excited or hydrogen-like states, other vibrations, Auger capture and light, so a real one can be far larger. The carrier is taken to be in its band, though many oxides trap holes by themselves. A host's atom between the sites, with an empty site beside it, has sometimes just swung aside by about 1 Å, with its bonds whole. A small v is a vacancy.", "band_gap_eV": {"HSE06": 3.21, "DD-r²SCAN": 3.69, "HISS": 4.06, "r²SCAN": 2.36}, "level_above_valence_band_eV": {"HSE06": 2.0, "DD-r²SCAN": 2.3, "HISS": 2.46, "r²SCAN": 1.54}, "distance_between_the_minima_u½Å": {"HSE06": 1.76, "DD-r²SCAN": 1.79, "HISS": 1.88, "r²SCAN": 1.49}, "longest_move_of_an_atom_Å": {"HSE06": 0.16, "DD-r²SCAN": 0.16, "HISS": 0.19, "r²SCAN": 0.14}, "part_of_each_relaxation_energy_from_ions_beyond_the_cell_eV": 0.14, "states": [{"charge": -2, "net_spin_μB": 1, "structure_in_HSE06": "One Li lies on a 4-fold site of Ga, with 4 N at 1.97 to 2.29 Å. One Zn lies on a 4-fold site of Ga, with 4 N at 1.99 to 2.03 Å. Those two atoms are 3.26 Å apart.", "relaxation_energy_eV": {"HSE06": 0.62, "DD-r²SCAN": 0.66, "HISS": 0.78, "r²SCAN": 0.43}, "phonon_energy_meV": {"HSE06": 36, "DD-r²SCAN": 37, "HISS": 38, "r²SCAN": 34}, "Huang_Rhys_factor": {"HSE06": 15.0, "DD-r²SCAN": 16.0, "HISS": 18.0, "r²SCAN": 10.0}}, {"charge": -3, "net_spin_μB": 0, "structure_in_HSE06": "One Li lies on a 4-fold site of Ga, with 4 N at 1.98 to 2.07 Å. One Zn lies on a 4-fold site of Ga, with 4 N at 1.96 to 2.06 Å. Those two atoms are 3.10 Å apart.", "relaxation_energy_eV": {"HSE06": 0.73, "DD-r²SCAN": 0.76, "HISS": 0.85, "r²SCAN": 0.57}, "phonon_energy_meV": {"HSE06": 42, "DD-r²SCAN": 43, "HISS": 44, "r²SCAN": 42}, "Huang_Rhys_factor": {"HSE06": 16.0, "DD-r²SCAN": 16.0, "HISS": 18.0, "r²SCAN": 12.0}}], "electron_capture": {"reaction": "Li_Ga–Zn_Ga(-2) + e⁻ → Li_Ga–Zn_Ga(-3)", "centre": "repulsive", "energy_released_eV": {"HSE06": 1.21, "DD-r²SCAN": 1.39, "HISS": 1.6, "r²SCAN": 0.83}, "barrier_on_the_curves_eV": {"HSE06": 0.07, "r²SCAN": 0.03}, "Marcus's_barrier_eV": {"HSE06": 0.11, "DD-r²SCAN": 0.16, "HISS": 0.19, "r²SCAN": 0.05}, "emitted_light_eV": {"HSE06": 0.48, "DD-r²SCAN": 0.63, "HISS": 0.75, "r²SCAN": 0.26}, "its_width_at_0_K_eV": {"DD-r²SCAN": 0.46, "HISS": 0.48}, "absorbed_light_that_frees_the_carrier_eV": {"HSE06": 1.83, "DD-r²SCAN": 2.05, "HISS": 2.38, "r²SCAN": 1.26}, "doubts_on_the_cross_section": "The coupling along the line is very weak, as it is where symmetry forbids it, so other vibrations, or a band just past the edge, may carry the capture. With the coupling at Li_Ga–Zn_Ga(-2) instead, HSE06 gives 4.1e-22 cm².", "direct_multiphonon_cross_section_at_300_K_cm²": {"HSE06": 1.7e-20, "DD-r²SCAN": 5.3e-21, "HISS": 2.3e-21, "r²SCAN": 4.3e-20}, "its_range_among_the_hybrids_in_decades": 0.9, "in_HSE06": {"coupling_eV_per_u½Å": 0.0038, "coupling_taken_at": "Li_Ga–Zn_Ga(-3)", "Sommerfeld_factor_at_300_K": 0.0017, "coefficient_at_300_K_cm³_per_s": 4.6e-13, "cross_section_cm²": {"150 K": 1.6e-21, "450 K": 5.9e-20}, "its_activation_energy_near_300_K_eV": 0.08}}, "hole_capture": {"reaction": "Li_Ga–Zn_Ga(-3) + h⁺ → Li_Ga–Zn_Ga(-2)", "centre": "attractive", "energy_released_eV": {"HSE06": 2.0, "DD-r²SCAN": 2.3, "HISS": 2.46, "r²SCAN": 1.54}, "barrier_rests_on_an_extended_curve_in": "HSE06, DD-r²SCAN and HISS", "barrier_on_the_curves_eV": {"r²SCAN": "not found, as the level stops moving"}, "Marcus's_barrier_eV": {"HSE06": 0.65, "DD-r²SCAN": 0.89, "HISS": 0.83, "r²SCAN": 0.54}, "emitted_light_eV": {"HSE06": 1.38, "DD-r²SCAN": 1.64, "HISS": 1.68, "r²SCAN": 1.1}, "its_width_at_0_K_eV": {"HSE06": 0.38, "DD-r²SCAN": 0.4, "HISS": 0.44, "r²SCAN": 0.33}, "absorbed_light_that_frees_the_carrier_eV": {"HSE06": 2.73, "DD-r²SCAN": 3.06, "HISS": 3.31, "r²SCAN": 2.1}, "doubts_on_the_cross_section": "In HSE06 the capture releases over three times its relaxation energy, where one vibration gives far too little, and other routes usually take over. An attractive centre often captures much faster through its hydrogen-like states.", "direct_multiphonon_cross_section_at_300_K_cm²": {"HSE06": 1.1e-19, "DD-r²SCAN": 1.4e-21, "HISS": 1.2e-21}, "its_range_among_the_hybrids_in_decades": 2.0, "in_HSE06": {"coupling_eV_per_u½Å": 0.079, "coupling_taken_at": "Li_Ga–Zn_Ga(-2)", "Sommerfeld_factor_at_300_K": 35.0, "coefficient_at_300_K_cm³_per_s": 1.1e-12, "cross_section_cm²": {"150 K": 5.1e-20, "450 K": 4.5e-19}, "its_activation_energy_near_300_K_eV": 0.07}}, "agreement_between_methods": {"the_level_lies": {"in the gap's upper half": "HSE06, DD-r²SCAN, HISS and r²SCAN"}, "the_lower_barrier_on_the_curves_is": {"the electron's": "HSE06, DD-r²SCAN and HISS"}, "the_electron's_capture_is": {"inverted": "HSE06, DD-r²SCAN, HISS and r²SCAN"}, "the_hole's_capture_is": {"inverted": "HSE06, DD-r²SCAN, HISS and r²SCAN"}, "range_of_λ_among_the_hybrids_as_percent_of_its_mean": 19}, "atoms_in_HSE06": {"orbital_that_takes_the_carrier": "By Löwdin's projections at x = 0.5 and one k-point, which can make like atoms differ, it has 66% on N4 (mostly p), and 3% on the half of the atoms that is furthest from the defect.", "bonds_and_near_distances_that_change_most_Å_from_-2_to_-3": ["N4–Li1 2.294 → 1.977", "N2–Li1 1.975 → 2.048", "N1–Li1 1.975 → 2.047", "Ga2–N4 1.908 → 1.844", "N4–Ga1 1.908 → 1.844", "N5–Li1 2.009 → 2.067"], "columns": "atom | place at x = 0, in Å from the defect's middle | move to x = 1, in Å | moments at x = 0 and 1, in μB | Bader charges likewise", "nearest_atoms": ["Li1 | -0.84 0.48 1.31 | 0.13 -0.08 -0.02 | 0.02 0.00 | 0.87 0.87", "Zn1 | 0.84 -0.48 -1.31 | 0.03 -0.01 0.09 | 0.04 0.00 | 1.13 1.11", "N1 | -2.37 -0.56 0.64 | -0.01 0.00 0.00 | 0.01 0.00 | -1.74 -1.73", "N2 | -0.70 2.33 0.64 | -0.01 0.01 0.00 | 0.01 0.00 | -1.74 -1.73", "N3 | -0.79 0.46 -1.96 | 0.01 -0.01 0.00 | 0.01 0.00 | -1.67 -1.68", "N4 | 1.07 -0.62 0.66 | -0.13 0.07 0.07 | 0.70 0.00 | -1.27 -1.71", "N5 | -0.70 0.40 3.32 | -0.02 0.01 0.04 | 0.02 0.00 | -1.73 -1.73", "N6 | 0.88 -2.41 -1.95 | 0.00 -0.01 -0.01 | 0.02 0.00 | -1.67 -1.68", "N7 | 2.53 0.45 -1.95 | 0.01 0.00 -0.01 | 0.02 0.00 | -1.67 -1.68", "Ga1 | 0.87 -2.39 1.33 | 0.01 0.09 -0.04 | 0.03 0.00 | 1.68 1.67", "Ga2 | 2.51 0.44 1.33 | -0.08 -0.06 -0.04 | 0.03 0.00 | 1.68 1.67"]}, "curves_in_HSE06": {"columns": "x | Q in u½Å | the cell's energy in eV above its own minimum, of Li_Ga–Zn_Ga(-2) | of Li_Ga–Zn_Ga(-3). Brackets mark a point that the curve leaves out, as one charge's electrons are changing their state there or before it, and a dash one that wasn't obtained.", "points": ["-2.35 | -4.14 | 2.589 | 5.416", "-1.71 | -3.01 | 1.394 | 3.739", "-1.11 | -1.96 | 0.598 | 2.388", "-0.54 | -0.95 | 0.140 | 1.328", "0.00 | 0.00 | 0.000 | 0.589", "0.25 | 0.44 | 0.030 | 0.340", "0.50 | 0.88 | 0.120 | 0.155", "0.75 | 1.32 | 0.269 | 0.040", "1.00 | 1.76 | 0.474 | 0.000", "1.47 | 2.59 | (0.955) | 0.159", "1.90 | 3.35 | – | 0.634", "2.30 | 4.05 | – | 1.446", "2.67 | 4.70 | – | 2.662"]}, "host_crystal": {"primitive_cell_Å": ["3.1839 0.0000 0.0000", "-1.5920 2.7574 0.0000", "0.0000 0.0000 5.1846"], "supercell_matrix": [[3, -1, 1], [-2, -3, 2], [1, -2, -2]], "nearest_image_Å": 12.6, "means_over_directions_in_r²SCAN": {"optical_permittivity": 5.43, "static_permittivity": 9.95, "mean_longitudinal_optical_phonon_meV": 91}, "masses_of_one_band_and_valley_in_HSE06": {"electron": {"density_of_states": 0.2, "harmonic_mean": 0.2}, "hole": {"density_of_states": 1.4, "harmonic_mean": 0.51}}}, "notes_on_the_results": {"notes_with_values_in_HSE06_unless_they_name_another_method": ["In the search for starts this pair at -2 and -3 lay above its separated parts at every Fermi level, so there it isn't bound, and would last only while they can't move.", "In r²SCAN the level stops moving along the line before it reaches the valence band. An excited state, which an extended curve may follow, or other motions could still take it there, so this doesn't show that holes are captured slowly."]}, "run_times": ["HSE06 relaxation and search for lower electronic states in our DFT code, 3 runs (156 atoms): 20 to 30 s each on one H100.", "HSE06 in our DFT code: both charges' relaxations, the points of both curves, and the searches for lower electronic states (156 atoms): 218 s on one H100.", "HSE06 relaxation of the perfect supercell, and band edges in the primitive cell, in our DFT code (156 atoms): 19 s on one H200.", "HSE06 electron–phonon couplings with the band edges in our DFT code (156 atoms): 118 s on one H100.", "DD-r²SCAN in our DFT code: both charges' relaxations, the points of both curves, and the searches for lower electronic states (156 atoms): 196 s on one H100.", "DD-r²SCAN relaxation of the perfect supercell, and band edges in the primitive cell, in our DFT code (156 atoms): 17 s on one H200.", "HISS in our DFT code: both charges' relaxations, the points of both curves, and the searches for lower electronic states (156 atoms): 226 s on one H100.", "HISS relaxation of the perfect supercell, and band edges in the primitive cell, in our DFT code (156 atoms): 28 s on one H200.", "r²SCAN in our DFT code: both charges' relaxations, the points of both curves, and the searches for lower electronic states (156 atoms): 800 s on 32 vCPUs (AMD EPYC 9755).", "r²SCAN relaxation of the perfect supercell, and band edges in the primitive cell, in our DFT code (156 atoms): 12 s on one H200."]}